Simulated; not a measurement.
{"formula": "TaAl7", "space_group": "Fm-3m", "property": "relaxed structure and formation energy", "method": {"name": "r²SCAN", "program": "dft", "known_error": "On alloys and other crystals with few anions or none in our tests, it missed measured formation enthalpies by 0.05 eV per atom and volumes by 1.5% on average. Its competing phases and elements may have used any of our builds. Put on one zero, their energies agreed within 0.13 meV per atom in nine of ten, but about one magnetic run in fifty ended in another state."}, "notes": ["A learned potential took the relaxation's first steps, and DFT finished it. No distortion of lower symmetry was looked for, except any that an order of spins or orbitals brings, so the crystal may be unstable against one.", "The values with spin–orbit coupling rest on a further run, with no atom moved. All the others leave it out.", "The hull is built from a list of measured and predicted phases of these elements, in the same method. Most of those were relaxed by a learned potential and then loosely by DFT, which in a few left the potential's cell as it was.", "In our tests the cohesive energies of 22 transition metals missed by 0.4 eV per atom on average, and a compound carries its elements' errors in proportion.", "The states at the Fermi level are averaged over about 0.1 eV.", "A label such as Al1 counts that element's sites, in the structure's order.", "The formation energy is relative to bcc Ta and fcc Al.", "Our list of phases has no other structure of this formula, so none was compared."], "structure": {"cell": {"a": 7.998}, "sites": [["Ta", "4a", 0, 0, 0], ["Al", "4b", 0.5, 0.5, 0.5], ["Al", "24d", 0, 0.25, 0.25]], "relaxed_in": "r²SCAN", "before_relaxation": {"source": "a calculated one from the Alexandria database", "space_group": "Fm-3m", "cell": {"a": 8.06}, "sites": [["Ta", "4a", 0, 0, 0], ["Al", "4b", 0.5, 0.5, 0.5], ["Al", "24d", 0, 0.25, 0.25]]}}, "values": {"formation_energy_eV_per_atom": -0.06, "energy_above_hull_meV_per_atom": 124, "cohesive_energy_eV_per_atom": 4.2, "band_gap_eV": 0.0, "states_at_fermi_level_per_eV_per_atom": 0.52, "unenhanced_sommerfeld_coefficient_mJ_per_K2_per_mol_of_atoms": 1.23, "density_g_per_cm3": 4.8, "volume_Å3_per_atom": 15.99, "magnetic_order": "none", "formation_energy_with_spin_orbit_eV_per_atom": -0.059, "band_gap_with_spin_orbit_eV": 0.0, "states_at_fermi_level_with_spin_orbit_per_eV_per_atom": 0.53, "dimensions_of_bonding": 3, "is_polar": false, "nearest_neighbours_Å": {"Al–Al": 2.83, "Ta–Al": 2.83}, "neighbours": {"Ta": "12 Al at 2.83 Å [cuboctahedron]", "Al1": "12 Al at 2.83 Å [cuboctahedron]", "Al2": "2 Ta at 2.83 Å and 10 Al at 2.83 Å [cuboctahedron]"}, "lowest_mixture_of_other_formulas": [{"formula": "TaAl3", "space_group": "I4/mmm", "share_of_atoms": 0.5, "formation_energy_eV_per_atom": -0.369, "structure_is_from": "the Materials Project"}, {"formula": "Al", "share_of_atoms": 0.5}], "energy_above_that_mixture_meV_per_atom": 124}, "notes_on_the_results": {"notes": ["No lower state came from starting with parallel or opposed spins."]}, "run_times": {"relaxation_and_ground_state": ["The learned potential PET-MAD, first guess at the structure, which DFT may not use (8 atoms): 19 s on 4 vCPUs (Intel Xeon).", "r²SCAN single point, 9 runs: from 3 s (8 atoms, 9×9×9 k-mesh) to 17 s (16 atoms, 256 k-points, spin-polarised, light settings) on 4 vCPUs, summing to 64 s.", "r²SCAN relaxation (8 atoms, 7×7×7 k-mesh, 5 steps): 10 s on 4 vCPUs (AMD EPYC 7R43).", "r²SCAN single point with band energies (8 atoms, 7×7×7 k-mesh, bands at 72 k-points): 7 s on 4 vCPUs (Intel Xeon 6975P-C).", "r²SCAN single point with density of states (8 atoms, 5×5×5 k-mesh, 10×10×10 k-mesh for the density of states): 8 s on 4 vCPUs (Intel Xeon Platinum 8488C).", "r²SCAN+SOC single point with density of states (8 atoms, 5×5×5 k-mesh, 10×10×10 k-mesh for the density of states): 14 s on 4 vCPUs (Intel Xeon Platinum 8124M).", "Together these used 8.1 vCPU-minutes."]}}